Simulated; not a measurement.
{"formula": "FeCo2Ga3", "space_group": "P4/mmm", "property": "magnetic moments under pressure", "method": {"name": "r²SCAN, from cells of slightly less and more volume with the shape and atoms relaxed, at 0 K", "program": "dft", "known_error": "In our tests of r²SCAN on three strongly magnetic metals, the net moment's fall with pressure was within 12% of the measured one in two of them, but three times too small in YFe₂, and in 29 crystals whose d ln m/d ln V was 1 or more, another meta-GGA found no magnetic order in half, and typically differed by a factor of two in the rest."}, "notes": ["The remaining notes are on the crystal's structure and ground state.", "r²SCAN puts the magnetic metals Cr, Fe and Co too low in energy beside many of their compounds, so one that has been made can seem unstable, most of all where that element is among its competing phases.", "r²SCAN can give a metal moments that are too large, or that the real one lacks, and can choose the wrong order."], "values": {"log_moment_slope_with_log_volume": 2.22, "hydrostatic_bulk_modulus_GPa": 153}, "structure": {"cell": {"a": 2.797, "c": 9.233}, "sites": [["Fe", "1a", 0, 0, 0], ["Co", "2g", 0, 0, 0.34], ["Ga", "1d", 0.5, 0.5, 0.5], ["Ga", "2h", 0.5, 0.5, 0.1779]], "relaxed_in": "r²SCAN", "starting_structure": "a calculated one from the Alexandria database"}, "ground_state": {"method": "r²SCAN", "program": "dft", "energy_above_hull_meV_per_atom": 86, "magnetic_order": "antiferromagnetic"}, "notes_on_the_results": {"notes": ["With 2% less and more volume (steps of 0.02 in ln V), and the shape and atoms relaxed, in the same magnetic order, the pressure changes by +3.23 and −2.90 GPa, which is a bulk modulus of 153 GPa. Each 1% of volume changes a by 0.28% and c by 0.45%.", "The integral of the spin density's size, which is 0.73 μB per atom, changes by −4.41% when squeezed and by +4.48% when stretched, so d ln m/d ln V is 2.22."]}, "run_times": {"this_property": ["r²SCAN relaxation in a fixed cell, 5 runs (12 atoms, 600 k-points, spin-polarised): from 13 s (1 step) to 36 s (3 steps) on 16 vCPUs, summing to 1.9 min."]}}